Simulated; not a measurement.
{"formula": "InV2O6", "space_group": "C2", "property": "surface energy and band edges", "of": {"face": "(0 0 1)", "termination": "half a plane of In, with 3 O at 1.27 Å beneath it as cut"}, "method": {"name": "r²SCAN+U (U = 1 eV on V) on a slab", "program": "dft"}, "notes": ["The cut leaves half of one plane on each side, and a face that ends in a whole plane can have very different values.", "The cut breaks 14.2 In–O (2.16 to 2.18 Å) bonds per nm², for the two new faces together.", "In the slab, the orbitals that have a U started from the crystal's own filling. The free atoms were slightly shaken. The outer ions' other fillings weren't searched, and one may lie lower.", "The slab is bare and stoichiometric. A learned potential (PET-OMat) chose its cut and starting positions, from which r²SCAN+U relaxed it.", "The remaining notes are on the crystal's structure and ground state.", "r²SCAN+U can choose the wrong magnetic order, or give one to a crystal that really has none.", "A U can give moments to a compound with one d electron that really has none, as it does the metal SrVO₃, and VO₂, whose ions really pair.", "With a U, an order of the d orbitals can distort a crystal far more than it really does."], "caution": "Some of these results are doubtful; see the notes after them.", "values": {"surface_energy_J_per_m2": null, "ionisation_energy_eV": null, "electron_affinity_eV": null}, "structure": {"cell": {"a": 4.894, "b": 8.614, "c": 4.609, "beta": 91.53}, "sites": [["In", "2a", 0, 0, 0], ["V", "2b", 0, 0.3445, 0.5], ["V", "2b", 0, 0.6643, 0.5], ["O", "4c", 0.1394, 0.4908, 0.2685], ["O", "4c", 0.1798, 0.1744, 0.2826], ["O", "4c", 0.1848, 0.8215, 0.2751]], "relaxed_in": "r²SCAN+U (U = 1 eV on V)", "starting_structure": "a calculated one from the Alexandria database", "slab": {"atoms": 54, "thickness_A": 13.8, "surface_cell": {"a": 4.89, "b": 8.61, "gamma": 90.0}}}, "ground_state": {"method": "r²SCAN+U", "program": "dft", "energy_above_hull_meV_per_atom": 57, "magnetic_order": "ferromagnetic"}, "notes_on_the_results": {"notes": ["Those differ slightly, which adds to the error of any difference between the runs, and can by itself fail a check.", "The slab, or the cell that it's set against, may not have kept the crystal's state of spins and orbitals. So its figures are unreliable, and none is given as a value.", "The remaining notes are on the crystal's structure and ground state.", "The crystal's relaxation began in space group P-31m with 9 atoms in the primitive cell, and didn't keep that symmetry."], "on_the_method": {"known_error": "None applies, since it gives no value."}}, "run_times": {"this_property": ["The learned potential PET-OMat, first guess at the structure, which DFT may not use (9 atoms): 9 s on 4 vCPUs (AMD EPYC).", "The learned potential PET-OMat, screening and relaxations of candidate slabs, 4 runs (at most 96 atoms): from 1.8 min (1 face) to 14 min (14 faces) on 16 vCPUs (AMD EPYC), summing to 21 min.", "r²SCAN+U single point (54 atoms, 30 k-points, spin-polarised, cell with vacuum): 9.3 min on 16 vCPUs (AMD EPYC).", "r²SCAN+U single point, 2 runs (9 atoms, spin-polarised): 57 s (336 k-points) and 59 s (330 k-points) on 4 vCPUs (AMD EPYC).", "r²SCAN+U single point, 9 runs (spin-polarised): from 18 s (27 atoms, 16 k-points, cell with vacuum) to 14 min (54 atoms, 108 k-points, cell with vacuum) on 16 vCPUs (AMD EPYC), summing to 25 min.", "r²SCAN+U relaxation in a fixed cell, 7 runs (spin-polarised): from 52 s (9 atoms, 330 k-points, 10 steps) to 4.9 min (36 atoms, 48 k-points, cell with vacuum, 6 steps) on 16 vCPUs (AMD EPYC), summing to 16 min.", "r²SCAN+U relaxation in a fixed cell (54 atoms, 15 k-points, spin-polarised, cell with vacuum, 13 steps): 31 min on 16 vCPUs (AMD EPYC).", "r²SCAN+U single point with band energies (45 atoms, 42 k-points, bands at 38 k-points, spin-polarised, cell with vacuum): 2.9 min on 16 vCPUs (AMD EPYC).", "r²SCAN+U single point with band energies, 2 runs (9 atoms, bands at 1 k-point, spin-polarised): 13 s (80 k-points) and 26 s (216 k-points) on 4 vCPUs (AMD EPYC).", "HSE06 single point with band energies (9 atoms, 80 k-points, bands at 8 k-points, spin-polarised): 31 s on 16 vCPUs (AMD EPYC).", "HSE06 single point (27 atoms, 16 k-points, spin-polarised, cell with vacuum): 14 min on 16 vCPUs (AMD EPYC).", "Together these used 32 vCPU-hours.", "These runs were for 3 cuts of its faces together."]}}